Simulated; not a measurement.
{"material": "Au₅Zn₈", "family": "alloyed compounds of solder joints and wire bonds", "design": {"compound": "Au5Zn8", "pad_additive": "none", "pad_percent": 20, "solder_additive": "none", "solder_percent": 10}, "formula": "Au5Zn8", "started_from": "a measured structure of the plain compound (Wyckoff, The Structure of Crystals, second edition, 1931; Crystallography Open Database 5910022)", "space_group_of_that_start": "I-43m", "method": "r²SCAN, at 0 K, with the cell and atoms relaxed and without spin–orbit coupling", "check_against_measurements": {"summary": "For plain compounds the change of volume passed its check against diffraction, where differences between two missed by 1.6 percentage points (root mean square, 106 crystals), or 2.1 for those of Fe and Co (19). So did an additive's effect on it in alloys without Fe or Co, missing by 0.8 in 10 series. The heat was compared with calorimetry on 52 crystals, and on 11 additions, whose effects it missed by 3.7 kJ for each mole of atoms, against a bar of 2.5, and the energy above rivals is unchecked.", "properties": {"change of volume": {"bar": "missed, with an error in an additive's effect of 1.01 percentage points in alloys with Fe or Co, the only ones that missed, against a bar of 1 and 1.7 for predicting no change", "least_change_taken_as_resolved": "2.2 percentage points"}, "heat of reaction": {"bar": "missed, with an error in a change of 11 kJ for each mole of atoms, against a bar of 8 and 27 for predicting no change", "least_change_taken_as_resolved": "11.1 kJ/mol of atoms"}}}, "warnings": "The compound is in the lowest of the ordered structures that were tried, which isn't always the one that is known, and it may form only when hot or under pressure. Most measured compounds of Cu, Ni, Fe and Co give out more heat than is calculated, so a positive heat needn't mean that one doesn't form. The rivals are the elements and a list of binary compounds, calculated in the same way, with no solid solutions or ternary compounds. Phonons aren't tested.", "volume_change_on_forming_from_the_solid_elements_percent": -0.95, "heat_of_formation_kJ_per_mole_of_atoms": -17.74, "energy_above_its_rivals_kJ_per_mole_of_atoms": 1.72, "rivals_lowest_mixture_by_shares_of_the_atoms": {"AuZn": 0.538, "AuZn3": 0.462}, "largest_move_of_an_atom_on_relaxing_angstrom": 0.27, "largest_strain_of_the_cells_shape_percent": 0.0, "passes_the_test_of_stability": true, "test_of_stability": "On relaxing, no atom moves by over 0.6 Å and the cell's shape strains by at most 12%. The crystal also lies at most 5 kJ for each mole of atoms above its rivals, or, if the compound without additives already lies above its own rivals, at most 5 kJ more than that.", "volume_cubic_angstrom_per_atom": 15.476, "density_g_per_cm3": 12.445, "structure_before_relaxing": {"cell_angstrom": [[-4.635, 4.635, 4.635], [4.635, -4.635, 4.635], [4.635, 4.635, -4.635]], "symbols": ["Au", "Au", "Au", "Au", "Au", "Au", "Au", "Au", "Au", "Au", "Zn", "Zn", "Zn", "Zn", "Zn", "Zn", "Zn", "Zn", "Zn", "Zn", "Zn", "Zn", "Zn", "Zn", "Zn", "Zn"], "fractional_positions": [[0.344, 0.344, 0.344], [0.656, 0.0, 0.0], [-0.0, 0.0, 0.656], [-0.0, 0.656, 0.0], [-0.0, 0.3558, 0.3558], [0.6442, 0.0, 0.6442], [0.0, 0.6442, 0.6442], [0.3558, 0.0, 0.3558], [0.6442, 0.6442, 0.0], [0.3558, 0.3558, 0.0], [0.7822, 0.7822, 0.7822], [0.2178, 0.0, 0.0], [-0.0, -0.0, 0.2178], [0.0, 0.2178, 0.0], [0.6506, 0.6506, 0.3744], [0.3494, 0.7238, 0.0], [0.2762, 0.2762, 0.6256], [0.7238, 0.3494, 0.0], [0.3744, 0.6506, 0.6506], [0.0, 0.3494, 0.7238], [0.6256, 0.2762, 0.2762], [-0.0, 0.7238, 0.3494], [0.6506, 0.3744, 0.6506], [0.7238, 0.0, 0.3494], [0.2762, 0.6256, 0.2762], [0.3494, 0.0, 0.7238]]}, "structure_after_relaxing": {"cell_angstrom": [[-4.6508, 4.6508, 4.6508], [4.6508, -4.6508, 4.6508], [4.6508, 4.6508, -4.6508]], "symbols": ["Au", "Au", "Au", "Au", "Au", "Au", "Au", "Au", "Au", "Au", "Zn", "Zn", "Zn", "Zn", "Zn", "Zn", "Zn", "Zn", "Zn", "Zn", "Zn", "Zn", "Zn", "Zn", "Zn", "Zn"], "fractional_positions": [[0.37812, 0.37812, 0.37812], [0.62188, 0.0, 0.0], [-0.0, 0.0, 0.62188], [-0.0, 0.62188, 0.0], [-0.0, 0.35167, 0.35167], [0.64833, 0.0, 0.64833], [-0.0, 0.64833, 0.64833], [0.35167, -0.0, 0.35167], [0.64833, 0.64833, 0.0], [0.35167, 0.35167, -0.0], [0.78609, 0.78609, 0.78609], [0.21391, -0.0, -0.0], [-0.0, -0.0, 0.21391], [-0.0, 0.21391, -0.0], [0.65702, 0.65702, 0.36706], [0.34298, 0.71004, 0.0], [0.28996, 0.28996, 0.63294], [0.71004, 0.34298, 0.0], [0.36706, 0.65702, 0.65702], [-0.0, 0.34298, 0.71004], [0.63294, 0.28996, 0.28996], [0.0, 0.71004, 0.34298], [0.65702, 0.36706, 0.65702], [0.71004, 0.0, 0.34298], [0.28996, 0.63294, 0.28996], [0.34298, 0.0, 0.71004]]}, "unused_percentage": "Where the design's additive is \"none\", nothing is added, and the percentage beside it has no effect.", "run_times": ["r²SCAN relaxation of the cell, 2 runs (26 atoms): 135 to 158 s each on 16 vCPUs (AMD EPYC, Intel Xeon).", "r²SCAN bands in the DFT code (26 atoms): 22 s on 16 vCPUs (AMD EPYC)."]}